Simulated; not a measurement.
{"material": "amorphous SiO₂ on InGaSb₂", "family": "amorphous insulators on silicon, germanium and other cubic channels", "design": {"channel": "InGaSb2", "host": "Si", "guest": null, "share": 0.2, "nitrogen": 0}, "what": "one periodic stack of amorphous SiO₂ and InGaSb₂(001), with two interfaces", "formula": "Ga24In24O138Sb40Si63", "method": "A stack is periodic, with two abrupt interfaces on InGaSb₂(001), and has no native oxide, interlayer, hydrogen or fixed charge. Both of the channel's faces end in Ga and In. The insulator has just enough extra anions to take the electrons of the faces' cut bonds. The channel is an unstrained, ordered cell of eight atoms, and not a random alloy. The insulator was melted and quenched between the faces by the learned potential PET-MAD, with every mass set to 25 u, under restraints that keep the channel whole, its back bonds free of anions, the anions apart and the film unpolarised. Then r²SCAN relaxed it for up to about eight steps at one k-point, with the channel's inner planes held, and lined up the two sides by the potentials at their atoms. The insulator's edges are medians over 6 cells of the glass alone, which PET-MAD quenched and r²SCAN relaxed. They are from PBE0 with 1/ε∞ of exact exchange, in one snapshot of PET-MAD's zero-point and 300 K vibrations. The channel's edges are HSE06's at r²SCAN's lattice, with the valence edge raised as spin–orbit coupling raises r²SCAN's. The code is our DFT code, but for the channel's lattice and spin–orbit shift and the glass's ε∞, which are VASP's.", "check_against_measurements": {"summary": "This method failed its check, against internal photoemission from one group on 12 channels and photoemission from seven groups on silicon. Between channels, a change in the insulator's conduction edge over the channel's valence edge was 0.68 eV off (root mean square), where 0.5 was allowed and predicting no change gives 0.70. A change of insulator was 0.69 eV off for electrons, against 0.64, and 0.87 for holes, against 0.92. Without silica, both were about twice as far off as predicting no change. Against internal photoemission, the conduction edges of insulators other than silica lay 0.5 eV too low on silicon, on average, and 0.5 eV too high on germanium. Barriers for holes were 0.7 eV too high on average, and Al₂O₃'s and HfO₂'s on silicon 0.9 to 2.3 eV too high. Nine of the alloy channels weren't compared, SiGe among them. The channel's gap, which the barrier for electrons subtracts, is unchecked, as are the density, the permittivity and the bonds.", "properties": {}}, "caveats": ["The potential feels no long-range field, and it sets where the ions near the interface end up, and so the interface's dipole. Melting eight pairs again in r²SCAN moved their mean barriers by up to 0.7 eV, and the standard errors leave that out.", "A stack has a gap if r²SCAN gives it over 0.3 eV at its one k-point. The others are averaged in, and the mean is unsound if they are the majority.", "By our own rule, a cell is partly crystallised if its cations' strongest Bragg peak is over half a perfect crystal's. Glassy ones have 0.15 to 0.4 of it, and some lie between.", "The hybrid's gaps of these glasses can miss those of real films by about 2 eV either way. Silica's is 9.9 eV against a measured 8.9 (Afanas'ev and Stesmans, 2000)."], "caution": "Some of these results are doubtful; see the notes after them.", "this_stack": {"electron_barrier_ev": 4.169, "hole_barrier_ev": 5.54, "r2scan_gap_at_one_k_point_ev": 0.883}, "mean_of_all_stacks": {"electron_barrier_ev": 4.478, "hole_barrier_ev": 5.232, "percent_with_a_gap": 80.0}, "partly_crystallised": false, "strongest_bragg_peak_of_the_cations": 0.137, "mean_atom_of_the_channel_faces": {"bonds_to_insulator_anions": 2.062, "bonds_to_insulator_cations": 0.0, "bonds_along_the_face": 0.0, "share_with_under_four_bonds": 0.125}, "largest_force_left_ev_angstrom": 0.06, "quench_ps": 13.8, "structure_from_learned_potential": {"lattice_angstrom": [[12.697, 0.0, 0.0], [0.0, 12.697, 0.0], [0.0, 0.0, 34.524]], "sites_fractional": [["Ga", 0.9577, 0.9882, 0.4786], ["In", 0.2846, 0.2785, 0.4589], ["Ga", 0.0422, 0.5125, 0.4522], ["In", 0.2208, 0.745, 0.4567], ["Ga", 0.4927, 0.9845, 0.4576], ["In", 0.685, 0.2099, 0.4597], ["Ga", 0.4675, 0.4651, 0.447], ["In", 0.7817, 0.7857, 0.4612], ["Sb", 0.134, 0.3711, 0.4089], ["Sb", 0.3885, 0.1254, 0.414], ["Sb", 0.1016, 0.8898, 0.4151], ["Sb", 0.3805, 0.6342, 0.4145], ["Sb", 0.6198, 0.3726, 0.4078], ["Sb", 0.8762, 0.1246, 0.4221], ["Sb", 0.616, 0.866, 0.4123], ["Sb", 0.8999, 0.6375, 0.4154], ["Ga", 0.9973, 0.2483, 0.3703], ["In", 0.249, 0.999, 0.3694], ["Ga", 0.0076, 0.7579, 0.3669], ["In", 0.2568, 0.5072, 0.3662], ["Ga", 0.4989, 0.2469, 0.3657], ["In", 0.7505, 0.0013, 0.37], ["Ga", 0.4999, 0.7474, 0.3669], ["In", 0.7608, 0.5112, 0.3689], ["Sb", 0.1164, 0.125, 0.3218], ["Sb", 0.3836, 0.375, 0.3218], ["Sb", 0.1164, 0.625, 0.3218], ["Sb", 0.3836, 0.875, 0.3218], ["Sb", 0.6164, 0.125, 0.3218], ["Sb", 0.8836, 0.375, 0.3218], ["Sb", 0.6164, 0.625, 0.3218], ["Sb", 0.8836, 0.875, 0.3218], ["Ga", 0.0, 0.0, 0.2758], ["In", 0.25, 0.25, 0.2758], ["Ga", 0.0, 0.5, 0.2758], ["In", 0.25, 0.75, 0.2758], ["Ga", 0.5, 0.0, 0.2758], ["In", 0.75, 0.25, 0.2758], ["Ga", 0.5, 0.5, 0.2758], ["In", 0.75, 0.75, 0.2758], ["Sb", 0.1164, 0.375, 0.2299], ["Sb", 0.3836, 0.125, 0.2299], ["Sb", 0.1164, 0.875, 0.2299], ["Sb", 0.3836, 0.625, 0.2299], ["Sb", 0.6164, 0.375, 0.2299], ["Sb", 0.8836, 0.125, 0.2299], ["Sb", 0.6164, 0.875, 0.2299], ["Sb", 0.8836, 0.625, 0.2299], ["Ga", 0.0, 0.25, 0.1839], ["In", 0.25, 0.0, 0.1839], ["Ga", 0.0, 0.75, 0.1839], ["In", 0.25, 0.5, 0.1839], ["Ga", 0.5, 0.25, 0.1839], ["In", 0.75, 0.0, 0.1839], ["Ga", 0.5, 0.75, 0.1839], ["In", 0.75, 0.5, 0.1839], ["Sb", 0.1164, 0.125, 0.1379], ["Sb", 0.3836, 0.375, 0.1379], ["Sb", 0.1164, 0.625, 0.1379], ["Sb", 0.3836, 0.875, 0.1379], ["Sb", 0.6164, 0.125, 0.1379], ["Sb", 0.8836, 0.375, 0.1379], ["Sb", 0.6164, 0.625, 0.1379], ["Sb", 0.8836, 0.875, 0.1379], ["Ga", 0.0084, 0.9924, 0.0916], ["In", 0.26, 0.2441, 0.0917], ["Ga", 0.9963, 0.5053, 0.0964], ["In", 0.2503, 0.7505, 0.0922], ["Ga", 0.4978, 0.0055, 0.0948], ["In", 0.7531, 0.2456, 0.0911], ["Ga", 0.5012, 0.4968, 0.0901], ["In", 0.7492, 0.7487, 0.0931], ["Sb", 0.1217, 0.3883, 0.0564], ["Sb", 0.3813, 0.1069, 0.0445], ["Sb", 0.1115, 0.8613, 0.0464], ["Sb", 0.3821, 0.6266, 0.0456], ["Sb", 0.6111, 0.3542, 0.0418], ["Sb", 0.8894, 0.1165, 0.0471], ["Sb", 0.6182, 0.8839, 0.0518], ["Sb", 0.8855, 0.6241, 0.0478], ["Ga", 0.0145, 0.2559, 0.0145], ["In", 0.2267, 0.995, 0.9965], ["Ga", 0.9755, 0.7417, 0.9917], ["In", 0.2062, 0.5378, 0.0067], ["Ga", 0.5303, 0.1832, 0.9989], ["In", 0.7685, 0.9737, 0.0009], ["Ga", 0.4765, 0.7867, 0.0095], ["In", 0.7871, 0.4556, 0.0101], ["Si", 0.0149, 0.6646, 0.8644], ["O", 0.0233, 0.1219, 0.7797], ["Si", 0.8343, 0.8979, 0.7323], ["Si", 0.0686, 0.6272, 0.7754], ["O", 0.9803, 0.9739, 0.8333], ["O", 0.1423, 0.1651, 0.6485], ["O", 0.0027, 0.79, 0.8608], ["O", 0.5827, 0.1678, 0.7475], ["Si", 0.0024, 0.1991, 0.8976], ["Si", 0.9303, 0.4655, 0.5253], ["Si", 0.1135, 0.6173, 0.5312], ["Si", 0.4674, 0.5239, 0.7863], ["O", 0.1946, 0.2048, 0.498], ["O", 0.8157, 0.8718, 0.8676], ["O", 0.6546, 0.9448, 0.5453], ["O", 0.967, 0.8999, 0.6457], ["O", 0.7375, 0.1303, 0.5233], ["O", 0.7979, 0.9942, 0.7045], ["O", 0.5916, 0.716, 0.7452], ["O", 0.3729, 0.8613, 0.9805], ["O", 0.9171, 0.95, 0.7623], ["Si", 0.3204, 0.9087, 0.5234], ["Si", 0.7076, 0.7189, 0.7624], ["O", 0.7636, 0.6302, 0.7367], ["O", 0.2284, 0.4926, 0.9526], ["O", 0.6255, 0.3024, 0.6932], ["O", 0.4563, 0.0343, 0.6045], ["O", 0.8898, 0.3091, 0.7958], ["O", 0.9885, 0.0864, 0.6078], ["O", 0.4802, 0.8131, 0.7977], ["O", 0.4879, 0.2732, 0.8771], ["O", 0.7033, 0.6231, 0.563], ["O", 0.447, 0.4306, 0.7554], ["O", 0.2363, 0.4767, 0.8062], ["O", 0.5802, 0.7494, 0.9754], ["Si", 0.618, 0.0628, 0.9301], ["O", 0.122, 0.3136, 0.7886], ["Si", 0.3974, 0.0152, 0.8873], ["O", 0.8006, 0.9498, 0.4904], ["Si", 0.1064, 0.133, 0.6927], ["O", 0.6951, 0.6751, 0.4896], ["Si", 0.2666, 0.0359, 0.7466], ["O", 0.0722, 0.0127, 0.9728], ["O", 0.8021, 0.3334, 0.9283], ["Si", 0.3135, 0.4345, 0.8394], ["Si", 0.2277, 0.4759, 0.5899], ["O", 0.1011, 0.5134, 0.7572], ["Si", 0.9878, 0.8114, 0.6792], ["O", 0.4583, 0.5218, 0.6178], ["O", 0.0146, 0.7019, 0.6572], ["O", 0.2077, 0.5599, 0.5548], ["Si", 0.7837, 0.2255, 0.9035], ["Si", 0.2842, 0.4149, 0.9236], ["O", 0.982, 0.0958, 0.6951], ["O", 0.2757, 0.1087, 0.9587], ["O", 0.0724, 0.8534, 0.7101], ["Si", 0.3734, 0.3965, 0.7194], ["O", 0.9706, 0.2897, 0.6256], ["Si", 0.8745, 0.5741, 0.7302], ["O", 0.9815, 0.4203, 0.4865], ["O", 0.8723, 0.7357, 0.5475], ["Si", 0.1776, 0.4191, 0.7709], ["O", 0.4169, 0.634, 0.7699], ["O", 0.1992, 0.0522, 0.7061], ["O", 0.8452, 0.6525, 0.6176], ["Si", 0.9185, 0.3714, 0.9428], ["Si", 0.5987, 0.3716, 0.5266], ["O", 0.6922, 0.9609, 0.92], ["O", 0.2753, 0.7995, 0.5074], ["O", 0.0858, 0.7372, 0.5451], ["Si", 0.5217, 0.9149, 0.8209], ["Si", 0.4029, 0.2185, 0.8483], ["O", 0.2439, 0.2946, 0.9257], ["O", 0.0378, 0.0653, 0.5121], ["O", 0.8879, 0.1537, 0.9138], ["O", 0.2538, 0.5467, 0.6285], ["O", 0.5291, 0.8427, 0.5951], ["O", 0.6086, 0.4016, 0.9156], ["O", 0.6601, 0.5519, 0.8639], ["Si", 0.6892, 0.5624, 0.8193], ["O", 0.3798, 0.8776, 0.648], ["O", 0.2363, 0.9126, 0.7561], ["Si", 0.5641, 0.724, 0.9304], ["O", 0.2465, 0.7741, 0.6965], ["O", 0.7188, 0.6837, 0.8078], ["Si", 0.0034, 0.3963, 0.6008], ["O", 0.9368, 0.496, 0.9427], ["O", 0.7474, 0.8395, 0.7582], ["O", 0.4281, 0.9423, 0.5013], ["O", 0.0073, 0.3178, 0.9167], ["O", 0.9127, 0.3448, 0.9895], ["O", 0.1096, 0.1444, 0.9104], ["O", 0.9318, 0.3854, 0.5622], ["Si", 0.1195, 0.1989, 0.7689], ["O", 0.2601, 0.7428, 0.9334], ["O", 0.8886, 0.6933, 0.9526], ["Si", 0.7172, 0.2066, 0.5608], ["O", 0.1601, 0.151, 0.5678], ["O", 0.119, 0.2282, 0.9818], ["O", 0.841, 0.1074, 0.8089], ["O", 0.4284, 0.8076, 0.7213], ["O", 0.7034, 0.3355, 0.7635], ["O", 0.986, 0.5039, 0.6246], ["O", 0.2673, 0.4654, 0.8807], ["O", 0.5548, 0.0034, 0.7898], ["Si", 0.3657, 0.7867, 0.6808], ["Si", 0.6433, 0.8957, 0.5889], ["O", 0.2358, 0.0052, 0.5197], ["Si", 0.0032, 0.9288, 0.951], ["O", 0.6528, 0.9921, 0.6201], ["O", 0.3993, 0.6777, 0.6608], ["O", 0.3205, 0.9362, 0.9116], ["O", 0.7889, 0.1892, 0.7231], ["O", 0.6177, 0.1697, 0.5866], ["Si", 0.9399, 0.8976, 0.8673], ["Si", 0.4941, 0.1045, 0.7722], ["O", 0.6209, 0.8963, 0.8492], ["O", 0.3254, 0.3947, 0.5855], ["O", 0.256, 0.3823, 0.7365], ["O", 0.9861, 0.2077, 0.8514], ["O", 0.1109, 0.2285, 0.7229], ["O", 0.4245, 0.4916, 0.8292], ["Si", 0.9779, 0.8028, 0.5376], ["O", 0.0691, 0.8164, 0.9463], ["O", 0.1386, 0.9773, 0.6113], ["O", 0.3724, 0.4044, 0.4767], ["Si", 0.8518, 0.1068, 0.6956], ["O", 0.828, 0.1466, 0.652], ["O", 0.9577, 0.6479, 0.7535], ["O", 0.8294, 0.1958, 0.5811], ["O", 0.2219, 0.1245, 0.7767], ["Si", 0.1778, 0.8159, 0.7328], ["O", 0.4888, 0.3247, 0.6311], ["O", 0.7832, 0.4806, 0.811], ["O", 0.573, 0.2847, 0.4946], ["O", 0.7493, 0.5497, 0.9318], ["Si", 0.1882, 0.1918, 0.9447], ["O", 0.9673, 0.9557, 0.9075], ["O", 0.3931, 0.0595, 0.7468], ["O", 0.4191, 0.2873, 0.7007], ["O", 0.1486, 0.7231, 0.7638], ["Si", 0.448, 0.4058, 0.5982], ["Si", 0.503, 0.3293, 0.9191], ["O", 0.1011, 0.6478, 0.8991], ["O", 0.4263, 0.9528, 0.8481], ["O", 0.6236, 0.0736, 0.9778], ["Si", 0.641, 0.5221, 0.9081], ["O", 0.6161, 0.0507, 0.4772], ["Si", 0.0134, 0.9507, 0.6078], ["O", 0.4108, 0.4108, 0.9302], ["O", 0.8733, 0.4534, 0.7444], ["O", 0.5505, 0.5986, 0.9248], ["Si", 0.6986, 0.8727, 0.8847], ["O", 0.7345, 0.8117, 0.5968], ["Si", 0.9409, 0.0353, 0.7954], ["O", 0.9754, 0.9003, 0.5687], ["Si", 0.1568, 0.1052, 0.5214], ["Si", 0.8693, 0.5947, 0.9254], ["Si", 0.875, 0.22, 0.8278], ["O", 0.8163, 0.5119, 0.5153], ["O", 0.3189, 0.3073, 0.8362], ["O", 0.8795, 0.8075, 0.7035], ["Si", 0.353, 0.83, 0.9348], ["O", 0.1283, 0.3963, 0.5934], ["O", 0.7841, 0.2551, 0.858], ["O", 0.0511, 0.6207, 0.8224], ["O", 0.542, 0.1444, 0.6589], ["O", 0.3729, 0.4868, 0.6869], ["O", 0.6651, 0.7629, 0.905], ["O", 0.4562, 0.1754, 0.8087], ["Si", 0.9017, 0.1857, 0.6175], ["O", 0.3393, 0.8924, 0.5703], ["O", 0.8896, 0.5624, 0.6847], ["Si", 0.5176, 0.2661, 0.671], ["O", 0.6165, 0.4904, 0.5092], ["O", 0.4578, 0.7822, 0.9151], ["O", 0.5922, 0.5323, 0.7917], ["O", 0.5105, 0.2428, 0.9527], ["Si", 0.9352, 0.6051, 0.645], ["O", 0.6768, 0.1646, 0.9123], ["O", 0.7056, 0.3278, 0.5483], ["Si", 0.1275, 0.1053, 0.6082], ["Si", 0.422, 0.9096, 0.6046], ["Si", 0.3695, 0.56, 0.6487], ["Si", 0.5667, 0.0878, 0.6179], ["Si", 0.1388, 0.7087, 0.9376], ["Si", 0.6748, 0.2464, 0.7317], ["Si", 0.7015, 0.0114, 0.5095], ["O", 0.1301, 0.6112, 0.4838], ["Si", 0.7877, 0.7045, 0.581], ["O", 0.3464, 0.1247, 0.873], ["Si", 0.7079, 0.5788, 0.5183], ["O", 0.1073, 0.6539, 0.9794], ["O", 0.9042, 0.8888, 0.9791], ["O", 0.9049, 0.6125, 0.8804], ["O", 0.9708, 0.845, 0.4938], ["O", 0.0046, 0.559, 0.5417], ["Si", 0.8096, 0.3944, 0.7781], ["O", 0.5129, 0.3866, 0.5598], ["O", 0.5029, 0.0394, 0.913], ["Si", 0.4749, 0.7445, 0.7583]]}, "structure_after_r2scan": {"lattice_angstrom": [[12.697, 0.0, 0.0], [0.0, 12.697, 0.0], [0.0, 0.0, 34.524]], "sites_fractional": [["Ga", 0.9459, 0.9957, 0.4767], ["In", 0.2808, 0.2763, 0.4578], ["Ga", 0.0356, 0.5091, 0.4525], ["In", 0.2142, 0.7409, 0.4555], ["Ga", 0.4856, 0.9866, 0.4563], ["In", 0.677, 0.212, 0.4571], ["Ga", 0.4626, 0.4672, 0.4455], ["In", 0.776, 0.784, 0.461], ["Sb", 0.1289, 0.3701, 0.409], ["Sb", 0.3862, 0.1273, 0.4126], ["Sb", 0.0992, 0.8903, 0.4146], ["Sb", 0.3779, 0.6362, 0.4146], ["Sb", 0.616, 0.3759, 0.4068], ["Sb", 0.87, 0.1288, 0.4214], ["Sb", 0.6115, 0.8647, 0.4127], ["Sb", 0.8987, 0.6396, 0.4158], ["Ga", 0.9952, 0.2472, 0.3694], ["In", 0.2478, 0.9972, 0.3691], ["Ga", 0.0081, 0.7578, 0.3664], ["In", 0.2549, 0.5056, 0.3664], ["Ga", 0.4985, 0.2475, 0.3648], ["In", 0.7483, 0.9997, 0.3701], ["Ga", 0.4983, 0.7463, 0.3661], ["In", 0.7614, 0.5127, 0.3691], ["Sb", 0.1164, 0.125, 0.3218], ["Sb", 0.3836, 0.375, 0.3218], ["Sb", 0.1164, 0.625, 0.3218], ["Sb", 0.3836, 0.875, 0.3218], ["Sb", 0.6164, 0.125, 0.3218], ["Sb", 0.8836, 0.375, 0.3218], ["Sb", 0.6164, 0.625, 0.3218], ["Sb", 0.8836, 0.875, 0.3218], ["Ga", 0.0, 0.0, 0.2758], ["In", 0.25, 0.25, 0.2758], ["Ga", 0.0, 0.5, 0.2758], ["In", 0.25, 0.75, 0.2758], ["Ga", 0.5, 0.0, 0.2758], ["In", 0.75, 0.25, 0.2758], ["Ga", 0.5, 0.5, 0.2758], ["In", 0.75, 0.75, 0.2758], ["Sb", 0.1164, 0.375, 0.2299], ["Sb", 0.3836, 0.125, 0.2299], ["Sb", 0.1164, 0.875, 0.2299], ["Sb", 0.3836, 0.625, 0.2299], ["Sb", 0.6164, 0.375, 0.2299], ["Sb", 0.8836, 0.125, 0.2299], ["Sb", 0.6164, 0.875, 0.2299], ["Sb", 0.8836, 0.625, 0.2299], ["Ga", 0.0, 0.25, 0.1839], ["In", 0.25, 0.0, 0.1839], ["Ga", 0.0, 0.75, 0.1839], ["In", 0.25, 0.5, 0.1839], ["Ga", 0.5, 0.25, 0.1839], ["In", 0.75, 0.0, 0.1839], ["Ga", 0.5, 0.75, 0.1839], ["In", 0.75, 0.5, 0.1839], ["Sb", 0.1164, 0.125, 0.1379], ["Sb", 0.3836, 0.375, 0.1379], ["Sb", 0.1164, 0.625, 0.1379], ["Sb", 0.3836, 0.875, 0.1379], ["Sb", 0.6164, 0.125, 0.1379], ["Sb", 0.8836, 0.375, 0.1379], ["Sb", 0.6164, 0.625, 0.1379], ["Sb", 0.8836, 0.875, 0.1379], ["Ga", 0.0098, 0.9903, 0.0914], ["In", 0.2596, 0.2457, 0.0909], ["Ga", 0.9996, 0.5026, 0.0958], ["In", 0.252, 0.7495, 0.0913], ["Ga", 0.4956, 0.0068, 0.0939], ["In", 0.7534, 0.2442, 0.0909], ["Ga", 0.4999, 0.4967, 0.0896], ["In", 0.7478, 0.7492, 0.0927], ["Sb", 0.124, 0.3911, 0.0529], ["Sb", 0.3764, 0.1053, 0.0425], ["Sb", 0.1099, 0.859, 0.0443], ["Sb", 0.3826, 0.6265, 0.0426], ["Sb", 0.6071, 0.349, 0.0409], ["Sb", 0.8934, 0.1174, 0.0461], ["Sb", 0.6156, 0.8836, 0.0503], ["Sb", 0.884, 0.6214, 0.0474], ["Ga", 0.0147, 0.2585, 0.0119], ["In", 0.2163, 0.0006, 0.9934], ["Ga", 0.9654, 0.7338, 0.9904], ["In", 0.2051, 0.5446, 0.0024], ["Ga", 0.5276, 0.1807, 0.9971], ["In", 0.769, 0.9752, 0.0019], ["Ga", 0.4769, 0.7872, 0.0061], ["In", 0.7857, 0.4481, 0.0133], ["Si", 0.0073, 0.6706, 0.8617], ["O", 0.0234, 0.1255, 0.7793], ["Si", 0.8374, 0.901, 0.7359], ["Si", 0.0595, 0.6338, 0.7722], ["O", 0.9762, 0.9858, 0.8363], ["O", 0.1315, 0.1683, 0.6461], ["O", 0.9856, 0.7947, 0.8584], ["O", 0.5771, 0.1699, 0.7456], ["Si", 0.9929, 0.2039, 0.8939], ["Si", 0.9199, 0.4661, 0.5251], ["Si", 0.1002, 0.6187, 0.5307], ["Si", 0.4645, 0.5254, 0.7823], ["O", 0.1887, 0.2019, 0.4962], ["O", 0.8014, 0.883, 0.8598], ["O", 0.6443, 0.9474, 0.5429], ["O", 0.9509, 0.8977, 0.643], ["O", 0.7281, 0.1339, 0.5221], ["O", 0.7946, 0.9986, 0.71], ["O", 0.5888, 0.7416, 0.7495], ["O", 0.372, 0.8605, 0.9777], ["O", 0.9271, 0.9499, 0.7639], ["Si", 0.3087, 0.9094, 0.5208], ["Si", 0.7031, 0.7276, 0.7672], ["O", 0.7509, 0.6364, 0.7404], ["O", 0.209, 0.4852, 0.9494], ["O", 0.6136, 0.3033, 0.6899], ["O", 0.4445, 0.0355, 0.6017], ["O", 0.8799, 0.3114, 0.7905], ["O", 0.9773, 0.0873, 0.6055], ["O", 0.4471, 0.82, 0.7943], ["O", 0.4776, 0.2798, 0.8761], ["O", 0.7007, 0.6204, 0.56], ["O", 0.4426, 0.4293, 0.7527], ["O", 0.2319, 0.4829, 0.8038], ["O", 0.5796, 0.7532, 0.9712], ["Si", 0.609, 0.0637, 0.9269], ["O", 0.1159, 0.3209, 0.786], ["Si", 0.3862, 0.0197, 0.8858], ["O", 0.793, 0.9536, 0.4894], ["Si", 0.099, 0.1378, 0.6908], ["O", 0.6849, 0.6696, 0.4861], ["Si", 0.262, 0.0429, 0.7437], ["O", 0.0592, 0.0189, 0.9711], ["O", 0.7931, 0.3332, 0.9253], ["Si", 0.311, 0.4389, 0.8363], ["Si", 0.2118, 0.4737, 0.5898], ["O", 0.0955, 0.5202, 0.7547], ["Si", 0.9789, 0.8153, 0.6779], ["O", 0.4435, 0.5201, 0.6135], ["O", 0.0065, 0.7027, 0.658], ["O", 0.1916, 0.5595, 0.5553], ["Si", 0.7736, 0.2275, 0.8995], ["Si", 0.2743, 0.4136, 0.9208], ["O", 0.975, 0.0994, 0.6938], ["O", 0.2661, 0.1073, 0.9528], ["O", 0.0686, 0.8641, 0.7053], ["Si", 0.3666, 0.3988, 0.717], ["O", 0.9547, 0.2889, 0.6261], ["Si", 0.8586, 0.5822, 0.7278], ["O", 0.9798, 0.4178, 0.4885], ["O", 0.8587, 0.7451, 0.5409], ["Si", 0.1719, 0.4264, 0.7688], ["O", 0.4158, 0.6337, 0.7639], ["O", 0.1952, 0.0601, 0.7033], ["O", 0.8508, 0.6621, 0.6109], ["Si", 0.9083, 0.3714, 0.941], ["Si", 0.5849, 0.3698, 0.5249], ["O", 0.677, 0.9615, 0.9132], ["O", 0.2722, 0.7964, 0.5055], ["O", 0.0744, 0.7402, 0.5432], ["Si", 0.5036, 0.9148, 0.8178], ["Si", 0.3966, 0.2225, 0.8464], ["O", 0.2348, 0.2929, 0.9185], ["O", 0.0243, 0.0721, 0.5111], ["O", 0.8785, 0.1555, 0.9081], ["O", 0.2408, 0.5421, 0.6285], ["O", 0.5155, 0.8438, 0.5907], ["O", 0.5979, 0.4036, 0.9176], ["O", 0.6435, 0.533, 0.8603], ["Si", 0.681, 0.5599, 0.8178], ["O", 0.3696, 0.8791, 0.6448], ["O", 0.2301, 0.9195, 0.7526], ["Si", 0.5609, 0.7272, 0.9265], ["O", 0.2398, 0.7763, 0.6944], ["O", 0.7093, 0.6844, 0.8116], ["Si", 0.9864, 0.3976, 0.6025], ["O", 0.9248, 0.4961, 0.9413], ["O", 0.7568, 0.8423, 0.7641], ["O", 0.4157, 0.9494, 0.4996], ["O", 0.9977, 0.3201, 0.9144], ["O", 0.906, 0.3411, 0.9872], ["O", 0.0983, 0.145, 0.9059], ["O", 0.9151, 0.392, 0.5637], ["Si", 0.1152, 0.2055, 0.7669], ["O", 0.26, 0.7398, 0.931], ["O", 0.8899, 0.6966, 0.9467], ["Si", 0.7049, 0.2081, 0.5598], ["O", 0.1531, 0.147, 0.5662], ["O", 0.1155, 0.2324, 0.9772], ["O", 0.8381, 0.1112, 0.8055], ["O", 0.4261, 0.8047, 0.716], ["O", 0.6931, 0.3426, 0.7595], ["O", 0.9705, 0.5019, 0.6285], ["O", 0.2684, 0.4683, 0.8782], ["O", 0.5444, 0.0013, 0.7867], ["Si", 0.3571, 0.7868, 0.6771], ["Si", 0.6308, 0.8957, 0.5859], ["O", 0.2172, 0.9988, 0.5159], ["Si", 0.9965, 0.9274, 0.9506], ["O", 0.6395, 0.9898, 0.6182], ["O", 0.3864, 0.679, 0.6554], ["O", 0.3126, 0.9361, 0.9092], ["O", 0.7808, 0.1976, 0.7196], ["O", 0.6052, 0.1686, 0.5849], ["Si", 0.9255, 0.903, 0.8668], ["Si", 0.4886, 0.1066, 0.7705], ["O", 0.604, 0.8843, 0.8437], ["O", 0.308, 0.3911, 0.5841], ["O", 0.2485, 0.3897, 0.7337], ["O", 0.9777, 0.2195, 0.8476], ["O", 0.1025, 0.2337, 0.7208], ["O", 0.4209, 0.4969, 0.8252], ["Si", 0.969, 0.8088, 0.5342], ["O", 0.0766, 0.8296, 0.9405], ["O", 0.1259, 0.9771, 0.6112], ["O", 0.3654, 0.4056, 0.4738], ["Si", 0.8447, 0.1083, 0.6957], ["O", 0.8179, 0.1349, 0.6508], ["O", 0.9496, 0.6505, 0.7492], ["O", 0.8156, 0.1979, 0.5812], ["O", 0.2197, 0.1333, 0.7735], ["Si", 0.1704, 0.8232, 0.7296], ["O", 0.4763, 0.3233, 0.6281], ["O", 0.7786, 0.4843, 0.8072], ["O", 0.5644, 0.2825, 0.4927], ["O", 0.7415, 0.5565, 0.926], ["Si", 0.1797, 0.1923, 0.9396], ["O", 0.9403, 0.9506, 0.9095], ["O", 0.3883, 0.0654, 0.7438], ["O", 0.4072, 0.2881, 0.6979], ["O", 0.1372, 0.731, 0.76], ["Si", 0.432, 0.4027, 0.5951], ["Si", 0.4928, 0.3303, 0.9194], ["O", 0.0974, 0.6577, 0.8949], ["O", 0.4147, 0.9602, 0.8458], ["O", 0.6192, 0.0722, 0.9744], ["Si", 0.6312, 0.5214, 0.9061], ["O", 0.6093, 0.0535, 0.475], ["Si", 0.0011, 0.9512, 0.6061], ["O", 0.3989, 0.4092, 0.9316], ["O", 0.8614, 0.4588, 0.7391], ["O", 0.5421, 0.6023, 0.9207], ["Si", 0.6863, 0.873, 0.8788], ["O", 0.7212, 0.8101, 0.5931], ["Si", 0.942, 0.04, 0.7963], ["O", 0.9654, 0.904, 0.5662], ["Si", 0.1458, 0.1042, 0.5195], ["Si", 0.8632, 0.5953, 0.9218], ["Si", 0.8665, 0.226, 0.8242], ["O", 0.8064, 0.5064, 0.5107], ["O", 0.3165, 0.3121, 0.8313], ["O", 0.8751, 0.8135, 0.7046], ["Si", 0.3499, 0.8307, 0.9323], ["O", 0.1107, 0.3969, 0.5938], ["O", 0.7737, 0.2593, 0.8539], ["O", 0.0429, 0.6302, 0.8189], ["O", 0.5293, 0.1438, 0.6569], ["O", 0.3715, 0.4897, 0.6847], ["O", 0.6616, 0.7621, 0.9], ["O", 0.4535, 0.177, 0.8076], ["Si", 0.8885, 0.1836, 0.6171], ["O", 0.3244, 0.8966, 0.568], ["O", 0.8565, 0.5838, 0.6815], ["Si", 0.5055, 0.266, 0.6683], ["O", 0.6047, 0.4888, 0.5083], ["O", 0.4555, 0.7878, 0.9113], ["O", 0.5891, 0.5364, 0.7869], ["O", 0.5024, 0.2398, 0.9511], ["Si", 0.923, 0.6114, 0.6439], ["O", 0.6674, 0.1655, 0.9083], ["O", 0.6904, 0.3296, 0.5483], ["Si", 0.1169, 0.1049, 0.6065], ["Si", 0.4097, 0.9112, 0.6014], ["Si", 0.3591, 0.5592, 0.646], ["Si", 0.5547, 0.0867, 0.6161], ["Si", 0.1351, 0.7173, 0.934], ["Si", 0.6653, 0.2507, 0.7288], ["Si", 0.6933, 0.0152, 0.5079], ["O", 0.1213, 0.6102, 0.4837], ["Si", 0.7813, 0.708, 0.5762], ["O", 0.3364, 0.1294, 0.8702], ["Si", 0.6989, 0.5748, 0.5154], ["O", 0.1012, 0.6607, 0.9753], ["O", 0.9059, 0.8796, 0.9811], ["O", 0.9018, 0.6089, 0.8768], ["O", 0.9669, 0.8522, 0.4907], ["O", 0.9889, 0.5645, 0.541], ["Si", 0.8011, 0.399, 0.7737], ["O", 0.4926, 0.3819, 0.556], ["O", 0.4915, 0.045, 0.9109], ["Si", 0.4654, 0.7501, 0.7558]]}, "definitions": "The barrier for holes is the channel's valence edge less the insulator's, and that for electrons is the insulator's conduction edge less the channel's. By our own rule, the glass's valence edge passes over one filled level for every 20 anions, which in oxides usually puts it 0.2 to 0.7 eV under the highest, and with nitrogen can put it further. Its conduction edge passes over up to as many empty levels that are spread over fewer than ten atoms.", "notes_on_the_results": {"caveats": ["The channel has next to no gap in this calculation, and any that the real one has would lower the barrier for electrons."]}, "run_times": ["r²SCAN and HSE06 on the channel's crystal in our DFT code (8 atoms): 296 s on 16 vCPUs (Intel Xeon).", "melt, quench and vibrations of the glass with PET-MAD, 6 runs (117 atoms): 2,438 to 2,602 s each on 4 vCPUs (AMD EPYC).", "r²SCAN relaxation of the glass in our DFT code, 6 runs (117 atoms): 114 to 294 s each on 16 vCPUs (AMD EPYC, Intel Xeon).", "levels of the glass in our DFT code, once with HSE06 and twice with dielectric-dependent PBE0, 6 runs (117 atoms): 205 to 374 s each on 16 vCPUs (AMD EPYC, Intel Xeon).", "melt and quench of the insulator on the channel with PET-MAD, 10 runs (289 atoms): 1,551 to 2,124 s each on 16 vCPUs (AMD EPYC).", "r²SCAN relaxation of the stack in our DFT code, 10 runs (289 atoms): 316 to 804 s each on 16 vCPUs (AMD EPYC, Intel Xeon)."]}